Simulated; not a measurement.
{"formula": "Pd6CuTe", "space_group": "C2/m", "property": "plasma frequency and Fermi velocity", "method": {"name": "r²SCAN", "program": "The DFT code and BoltzTraP2 26.3.1", "known_error": "In our tests on 28 metals, its plasma frequencies missed the measured ones by 13% in the median and were mostly too high, most of all in the magnets Fe and FeSn, at 1.7 and 2.6 times the measured."}, "notes": ["BoltzTraP2 interpolated the bands from 1231 irreducible k-points. The sums over the Fermi surface are at 300 K, without spin–orbit coupling. The plasma frequency is Drude's, unscreened. All electrons are taken to have one mean free path λ, which isn't calculated. Correlations that make electrons heavier are left out."], "values": {"plasma_frequency_eV": 3.71, "rms_fermi_velocity_1e5_m_per_s": 4.4, "resistivity_times_mean_free_path_1e-16_ohm_m2": 16.9, "lowest_plasma_frequency_eV": 3.08, "highest_plasma_frequency_eV": 4.45, "resistivity_times_mean_free_path_along_best_axis_1e-16_ohm_m2": 12.4, "resistivity_times_mean_free_path_along_worst_axis_1e-16_ohm_m2": 21.9}, "structure": {"cell": {"a": 8.561, "b": 4.106, "c": 7.898, "beta": 117.7}, "sites": [["Pd", "4i", 0.2399, 0, 0.8754], ["Pd", "4i", 0.2494, 0, 0.3694], ["Pd", "4i", 0.4975, 0, 0.7698], ["Cu", "2a", 0, 0, 0], ["Te", "2c", 0, 0, 0.5]], "relaxed_in": "r²SCAN", "starting_structure": "a calculated one from the Alexandria database"}, "ground_state": {"method": "r²SCAN", "program": "dft", "energy_above_hull_meV_per_atom": 31, "magnetic_order": "none"}, "notes_on_the_results": {"notes": ["The plasma frequency is 4.45 eV at 14° from a, 3.47 at 14° from the normal to the ab plane and 3.08 along b, with a root mean square of 3.71. On their own k-mesh, these sums have 0.42 states per eV and atom at the Fermi level.", "The resistivity times λ is 12.4 × 10⁻¹⁶ Ω m² at 13° from a, 19.9 at 13° from the normal to the ab plane and 21.9 along b, with a harmonic mean of 16.9."]}, "run_times": {"this_property": ["r²SCAN single point with band energies, 6 runs (8 atoms, 400 k-points): from 11 s (bands at 615 k-points) to 17 s (bands at 320 k-points) on 16 vCPUs (AMD EPYC), summing to 87 s.", "BoltzTraP2, band interpolation and Boltzmann transport, 3 runs (8 atoms, 6 bands): from 7 s (163 irreducible k-points) to 15 s (1,231 irreducible k-points) on 4 vCPUs (AMD EPYC), summing to 31 s.", "Together these used 25 vCPU-minutes."]}}